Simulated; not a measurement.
{"material": "ZnO with Ca on 25% of the cation sites, as a (0001) film at +3% biaxial strain", "series": ["ZnO with 12 X on cation sites, in a cell of 48 formula units, as a film at +3% strain: the element X changes", "ZnO with n Ca on cation sites, in a cell of 48 formula units, as a film at +3% strain: the number n changes", "ZnO with 12 Ca on cation sites, in a cell of 48 formula units, as a film: the strain changes"], "method": "Plane-wave PAW DFT in our DFT code, with static nuclei, in a neutral periodic cell of 48 formula units, Zn36Ca12O48. Structures were searched with the learned potential PET-MAD, which also proposed the steps, and relaxed on r²SCAN+rVV10's forces at the k-point (¼, ¼, ¼). Values in r²SCAN, PBEsol and LDA are each relaxed again in that functional, on its own lattice, and HSE06's are single points on the r²SCAN+rVV10 structures. Energies, gaps and charges are taken on four k-points that include Γ, after a search for lower electronic states, which also tries spin in the main method, and in the others if the gap is narrow. A gap is between the last filled and the first empty level there, a defect's included. The smooth cutoff is centred at 570 eV, or 510 eV in HSE06. The film is a bulk cell with no surfaces, whose plane is held at this strain from the same composition's stress-free wurtzite phase (positive is tensile). Its height is free. The cations are in one fixed quasi-random arrangement. Coordinations are Hoppe's effective ones, with their weighted bond lengths. The dopants' and vacancies' sites aren't searched again in the reversed state, so it can differ in energy. Uniform reversal is a climbing elastic band on which the columns of atoms along c are held in step. The atoms are otherwise free. A barrier is its top over the starting state. That top wasn't tested for a second unstable direction, so a lower way may lie beside it. The polarisation is half the charge that a reversal moves along c, by Berry phases. Those phases, and the images' and the reversed state's energies, are at (¼, ¼, ¼). The steepest slope is the field along c at which the band's own path would run downhill throughout. Nothing is relaxed in a field, so it only estimates the intrinsic coercive field. Real films switch by nuclei and moving walls, at lower fields. The free path holds no atoms, and its barrier depends on the cell's size. It was searched with PET-MAD, on which its way between the saddles rests. The other methods have only the saddle that is highest in the main one.", "known_errors": ["The checks against measurements give mean differences, for r²SCAN+rVV10 unless another method is named. Our marks were set beforehand. A value's is in brackets, and changes between compositions or stresses have to be within 50% of their size, with 80% going the right way.", "The polarisation, against the remanent one of AlScN, AlBN, AlYN, AlGdN, GaScN and ZnMgO films: 7% off on 15 values (mark 10%); the changes are 37% off; 6 of 6 go the right way. This met our marks.", "The steepest slope of a uniform reversal's energy against its polarisation, in stress-free cells, against alloy films' coercive fields: 4.0 times as large on 9 values (mark 50%). This missed our marks. In clamped AlScN it's 6 times. Films switch by nuclei and moving walls.", "That slope's relative changes, against those of coercive fields: the changes are 39% off; 12 of 14 go the right way. This met our marks.", "Barriers have no measured values. Other dopants weren't checked, nor the effects of vacancies.", "VASP's r²SCAN+rVV10 differs by 1% on 6 barriers (of 228 meV per formula unit on average).", "In undoped crystals, on 24 barriers (of 409 meV per formula unit on average), the differences from the RPA are 3% for r²SCAN+rVV10, 4% for r²SCAN, 8% for PBEsol, 4% for LDA and 2% for HSE06.", "The free path is searched twice, the second time harder, and the lower sound one is kept. ", "Our DFT code warns that the Berry phases' mesh is coarse, but 2×2×4 k-points changed 7 polarisations by 0.2% at most.", "Another quasi-random arrangement of the dopants changed 12 uniform barriers by 4% on average, and 19 meV per formula unit at most."], "starting_state": {"r²SCAN+rVV10": {"a_A": 3.472, "c_A": 4.972, "c_over_a": 1.432, "mean_u": 0.417, "least_and_most_buckling_of_a_column_A": [0.09, 0.51], "volume_per_cation_site_A3": 25.95, "by_element": {"Zn": {"coordination": 4.0, "bond_A": 1.998, "bader_charge_e": 1.27}, "Ca": {"coordination": 4.4, "bond_A": 2.257, "bader_charge_e": 1.54}, "O": {"coordination": 3.8, "bond_A": 2.035, "bader_charge_e": -1.34}}, "mean_stress_in_the_plane_GPa": 4.2}, "gap_eV": {"r²SCAN+rVV10": 1.86, "HSE06": 3.09}}, "uniform_reversal": {"by the layered hexagonal structure": {"motion": "Each buckled layer flattens, and buckles the other way.", "barrier_meV_per_formula_unit": {"r²SCAN+rVV10": 62.7, "r²SCAN": 70.8, "PBEsol": 72.0, "LDA": 71.1, "HSE06": 91.6}, "polarisation_uC_per_cm2": {"r²SCAN+rVV10": 53.6, "r²SCAN": 54.7, "PBEsol": 56.2, "LDA": 56.5}, "steepest_slope_as_a_field_there_and_back_MV_per_cm": {"r²SCAN+rVV10": [10.8, 10.4], "r²SCAN": [11.7, 11.3], "PBEsol": [11.6, 11.1], "LDA": [12.0, 11.6]}, "reversed_state's_energy_meV_per_formula_unit": {"r²SCAN+rVV10": 1.9, "r²SCAN": 2.3, "PBEsol": 2.8, "LDA": 2.6}, "r²SCAN+rVV10": {"anions'_mean_travel_against_the_cations_A": 0.813, "effective_charge_of_an_anion_over_that_travel_e": -2.14, "images": {"charge_switched_uC_per_cm2": [0.0, 4.3, 10.1, 17.9, 28.2, 40.3, 53.6, 65.4, 77.0, 87.6, 96.1, 102.4, 107.3], "energy_meV_per_formula_unit": [0.0, 3.0, 11.9, 25.7, 42.2, 56.8, 62.8, 58.1, 45.2, 28.9, 14.6, 5.1, 1.9], "largest_force_left_eV_per_A": 0.03}}, "top": {"r²SCAN+rVV10": {"a_A": 3.472, "c_A": 4.655, "c_over_a": 1.341, "mean_u": 0.4989, "least_and_most_buckling_of_a_column_A": [-0.01, 0.03], "volume_per_cation_site_A3": 24.29, "by_element": {"Zn": {"coordination": 3.8, "bond_A": 1.989, "bader_charge_e": 1.28}, "Ca": {"coordination": 4.8, "bond_A": 2.223, "bader_charge_e": 1.52}, "O": {"coordination": 3.8, "bond_A": 2.034, "bader_charge_e": -1.34}}, "mean_stress_in_the_plane_GPa": -4.4}, "gap_eV": {"r²SCAN+rVV10": 2.01, "HSE06": 3.26}}}}, "lowest_free_path_found": {"search": "PET-MAD relaxed 10 paths, towards 1 reversed state. The one that was kept, by its r²SCAN+rVV10 top, began as the route by the layered hexagonal structure, taken by single columns. It has 13 high summits in PET-MAD, of which r²SCAN+rVV10 refined 2.", "barrier_meV_per_formula_unit": {"r²SCAN+rVV10": 28.8, "r²SCAN": 28.5, "LDA": 30.6, "HSE06": 31.6}, "r²SCAN+rVV10": {"barrier_eV_per_cell": 1.38, "barrier_over_the_lowest_uniform_one": 0.46, "columns_at_the_top": {"under a fifth of the way": 15, "on their way": 2, "over four fifths of the way": 7}}, "top": {"r²SCAN+rVV10": {"a_A": 3.472, "c_A": 4.936, "c_over_a": 1.422, "mean_u": 0.4682, "least_and_most_buckling_of_a_column_A": [-0.47, 0.48], "volume_per_cation_site_A3": 25.76, "by_element": {"Zn": {"coordination": 3.9, "bond_A": 1.99, "bader_charge_e": 1.27}, "Ca": {"coordination": 4.5, "bond_A": 2.254, "bader_charge_e": 1.54}, "O": {"coordination": 3.7, "bond_A": 2.028, "bader_charge_e": -1.34}}, "mean_stress_in_the_plane_GPa": 2.3}, "gap_eV": {"r²SCAN+rVV10": 1.9, "HSE06": 3.15}}}, "changes": {"from": "ZnO with Ca on 25% of the cation sites, as a (0001) film at 0% biaxial strain", "the barrier to uniform reversal by the layered hexagonal structure, in meV per formula unit": {"r²SCAN+rVV10": -92.0, "r²SCAN": -93.2, "PBEsol": -93.7, "LDA": -99.8, "HSE06": -108.0, "methods_agree_on_the_sign": "yes"}, "the barrier on the lowest free path found, in meV per formula unit": {"r²SCAN+rVV10": -17.4, "r²SCAN": -13.1, "LDA": -15.8, "HSE06": -6.4, "methods_agree_on_the_sign": "yes among these, but there is no value in PBEsol"}, "the polarisation that reverses by the layered hexagonal structure, in μC/cm²": {"r²SCAN+rVV10": -16.3, "r²SCAN": -15.6, "PBEsol": -16.0, "LDA": -16.9, "methods_agree_on_the_sign": "yes"}}, "r²SCAN+rVV10_structure_at_the_top_by_the_layered_hexagonal_structure": {"cell_A": [[10.415, 0.0, 0.0], [0.0, 12.026, 0.0], [0.0, 0.0, 9.31]], "fractional_positions": {"Zn": "0.9958 0.0104 0.9798; 0.1544 0.2554 0.9803; 0.9993 0.1650 0.2336; 0.1648 0.4115 0.2261; 0.9953 0.0026 0.4793; 0.1532 0.2501 0.4778; 0.9891 0.1685 0.7258; 0.1555 0.4168 0.7285; 0.0006 0.4962 0.9739; 0.9976 0.6689 0.2360; 0.1591 0.9230 0.2298; 0.9963 0.5020 0.4831; 0.1544 0.7536 0.4796; 0.9880 0.6647 0.7230; 0.1557 0.9203 0.7294; 0.3278 0.1746 0.2327; 0.5052 0.4097 0.2348; 0.5081 0.2463 0.4800; 0.3327 0.4942 0.9778; 0.5007 0.7407 0.9762; 0.5034 0.9211 0.2334; 0.5039 0.7504 0.4816; 0.5079 0.9124 0.7258; 0.8369 0.2515 0.9790; 0.6697 0.1590 0.2357; 0.6738 0.9977 0.4819; 0.8309 0.2470 0.4810; 0.6749 0.1606 0.7279; 0.8415 0.4145 0.7276; 0.6772 0.5054 0.9790; 0.8317 0.7490 0.9753; 0.8422 0.9196 0.2373; 0.6781 0.5011 0.4789; 0.8346 0.7530 0.4823; 0.6761 0.6716 0.7261; 0.8411 0.9171 0.7215", "Ca": "0.1449 0.7514 0.9791; 0.3337 0.0006 0.9835; 0.5074 0.2565 0.9875; 0.3339 0.9986 0.4785; 0.3221 0.1725 0.7282; 0.5175 0.4205 0.7274; 0.3260 0.6635 0.2288; 0.3292 0.4877 0.4764; 0.3272 0.6715 0.7272; 0.6794 0.9897 0.9789; 0.8440 0.4115 0.2302; 0.6698 0.6720 0.2303", "O": "0.9991 0.0054 0.2328; 0.1598 0.2481 0.2286; 0.9958 0.1643 0.4808; 0.1437 0.4085 0.4721; 0.9973 0.0072 0.7258; 0.1397 0.2591 0.7295; 0.9958 0.1708 0.9788; 0.1646 0.4188 0.9826; 0.0201 0.5119 0.2277; 0.1503 0.7620 0.2296; 0.9961 0.6637 0.4841; 0.1492 0.9136 0.4761; 0.9990 0.5028 0.7281; 0.1417 0.7591 0.7279; 0.9735 0.6516 0.9746; 0.1500 0.9288 0.9815; 0.3344 0.0048 0.2302; 0.5025 0.2428 0.2360; 0.3292 0.1869 0.4765; 0.5229 0.4097 0.4803; 0.3321 0.9848 0.7257; 0.5158 0.2392 0.7314; 0.3174 0.1820 0.9806; 0.5069 0.4371 0.9765; 0.3363 0.4771 0.2278; 0.4943 0.7649 0.2376; 0.3270 0.6772 0.4796; 0.5178 0.9119 0.4857; 0.3202 0.4875 0.7256; 0.5160 0.7505 0.7191; 0.3373 0.6596 0.9782; 0.5024 0.8975 0.9723; 0.6711 0.9949 0.2325; 0.8332 0.2326 0.2409; 0.6679 0.1608 0.4770; 0.8365 0.4141 0.4807; 0.6738 0.9976 0.7276; 0.8292 0.2524 0.7182; 0.6855 0.1680 0.9851; 0.8367 0.4130 0.9763; 0.6595 0.4921 0.2246; 0.8493 0.7611 0.2409; 0.6697 0.6641 0.4787; 0.8358 0.9174 0.4819; 0.6958 0.5131 0.7324; 0.8341 0.7562 0.7162; 0.6693 0.6693 0.9775; 0.8588 0.9040 0.9764"}}, "notes_on_the_results": {"doubts": ["In PBEsol no saddle was found near the free path's top, so it has no value there."]}, "run_times": ["one route's r²SCAN+rVV10 relaxations and elastic bands in our DFT code, with starts and steps from PET-MAD (96 atoms): 739 s on 8 vCPUs (AMD EPYC 9755).", "a search for paths with PET-MAD, and its r²SCAN+rVV10 saddles in our DFT code, 2 runs (96 atoms): 1,672 to 3,577 s each on 16 vCPUs (Intel Xeon 6975P-C).", "r²SCAN+rVV10 single points in our DFT code, with a search for lower electronic states and Bader charges (96 atoms): 522 s on 8 vCPUs (AMD EPYC 9755).", "the phases, bands and saddle relaxed again in r²SCAN, in our DFT code, with steps from PET-MAD (96 atoms): 901 s on 8 vCPUs (AMD EPYC 9755).", "r²SCAN single points in our DFT code, with a search for lower electronic states (96 atoms): 141 s on 8 vCPUs (AMD EPYC 9755).", "the phases, bands and saddle relaxed again in PBEsol, in our DFT code, with steps from PET-MAD (96 atoms): 991 s on 8 vCPUs (AMD EPYC 9755).", "PBEsol single points in our DFT code, with a search for lower electronic states (96 atoms): 58 s on 8 vCPUs (AMD EPYC 9755).", "the phases, bands and saddle relaxed again in LDA, in our DFT code, with steps from PET-MAD (96 atoms): 432 s on 8 vCPUs (AMD EPYC 9755).", "LDA single points in our DFT code, with a search for lower electronic states (96 atoms): 70 s on 8 vCPUs (AMD EPYC 9755).", "HSE06 single points in our DFT code, with a search for lower electronic states (96 atoms): 30 s on one H100.", "r²SCAN+rVV10 single points in our DFT code, with a search for lower electronic states and Berry phases (96 atoms): 192 s on 8 vCPUs (AMD EPYC 9755).", "r²SCAN single points in our DFT code, with a search for lower electronic states and Berry phases (96 atoms): 270 s on 8 vCPUs (AMD EPYC 9755).", "PBEsol single points in our DFT code, with a search for lower electronic states and Berry phases (96 atoms): 153 s on 8 vCPUs (AMD EPYC 9755).", "LDA single points in our DFT code, with a search for lower electronic states and Berry phases (96 atoms): 158 s on 8 vCPUs (AMD EPYC 9755)."]}